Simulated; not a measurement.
{"formula": "Ca5Te4S", "space_group": "Immm", "property": "lattice thermal conductivity", "of": {"temperature_K": 300}, "method": {"name": "the phonons' Boltzmann equation with three-phonon, four-phonon and isotope scattering, and wave-like tunnelling between branches, on forces from r²SCAN+rVV10", "program": "The DFT code, phono3py 4.13 and FourPhonon 1.3, with our own scripts for the force constants", "known_error": "In our tests near 300 K, some in PBEsol, crystals that were too anharmonic for this method or had imaginary modes came out at 0.3 to 4 times the measured value."}, "notes": ["Te and S are ordered here on sites with like surroundings, over which a real sample may mix them at random. The conductivity is the ordered model's. Scattering by disorder is left out, so the disordered alloy's may be several times lower, above all where it mixes unlike masses.", "An element's sites are numbered in the order in which the structure lists them.", "Wavevectors q are in the reciprocal axes of the conventional cell.", "The values leave out spin–orbit coupling.", "The remaining notes are on the crystal's structure and ground state.", "The gap in r²SCAN+rVV10 is typically 20 to 30% too narrow, by our tests.", "With spin–orbit coupling a gap in r²SCAN+rVV10 is usually too narrow, so it needn't be nearer the real one than the gap without."], "caution": "Some of these results are doubtful; see the notes after them.", "values": {"conductivity_W_per_m_K": null}, "structure": {"cell": {"a": 4.369, "b": 6.245, "c": 22.054}, "sites": [["Ca", "2a", 0, 0, 0], ["Ca", "4i", 0, 0, 0.2027], ["Ca", "4i", 0, 0, 0.4117], ["Te", "4j", 0.5, 0, 0.0993], ["Te", "4j", 0.5, 0, 0.3052], ["S", "2d", 0.5, 0, 0.5]], "relaxed_in": "r²SCAN+rVV10", "starting_structure": "a calculated one from the Alexandria database"}, "ground_state": {"method": "r²SCAN+rVV10", "program": "dft", "energy_above_hull_meV_per_atom": 41, "magnetic_order": "none"}, "notes_on_the_results": {"notes": ["The conductivity isn't settled, since at 300 K the calculated widths of its phonons are on average 8.5% of their frequencies, and we trust this perturbation theory only up to 8%. Without four-phonon scattering, whose calculated rates are unsure once they are so high, the mean width would be 4.7%. The fitted force constants give no imaginary phonon.", "The solution itself came to 3.15 W/(m K), as a mean over directions. That and the figures below may be far off, and count as no values. In our tests, crystals that were too anharmonic mostly came out at 0.4 to 0.9 times their measured conductivities, but CuI at 4 times. The force constants were fitted to the forces in 128 randomly displaced supercells, with Born charges found by perturbation theory with r²SCAN.", "By direction, the solution came to 3.29 W/(m K) along a, 3.65 along b and 2.52 along c.", "The heat capacity is 1.32 MJ/(m³ K). In displacements as large as classical thermal motion's, the cubic forces are 20% of the harmonic ones. The strongest bonds set that figure, which says little of a loosely held atom. Over all the modes, most of which carry little heat, the phonons' widths are on average 8.5% of their frequencies, and would be 4.7% without four-phonon scattering. Four-phonon collisions make 17% of the scattering of those that carry the heat.", "Half of the heat is carried by phonons below 32 cm⁻¹, and nine tenths below 99, in a spectrum that reaches 272. Half is carried by free paths of over 52 nm, in modes that hold 0.48% of the heat capacity. Half is carried by phonons that are faster than 2.2 km/s, and half by those that live longer than 21 ps. These medians follow whichever modes still carry the heat, so more scattering can raise them.", "By frequency, in steps of 20 cm⁻¹ from zero, the shares of the heat are 25, 34, 10, 9, 12, 4, 1 and 1%, with 5% above 160. By branch, counted from the lowest at each wavevector, the first 6 carry 40, 18, 12, 3, 2 and 2%, and the other 24 together 23%.", "These are the 8 modes with the largest shares of the heat on this mesh of 990 wavevectors, each with its number of equivalent wavevectors, its frequency, speed and lifetime, and their joint share: branch 1 at q = (1/15, 1/11, 1/3), ×8, 20 cm⁻¹, 2.2 km/s, 180 ps, 4.7%; branch 2 at q = (1/15, 0, 1/3), ×4, 17 cm⁻¹, 2.2 km/s, 290 ps, 4.4%; branch 1 at q = (1/15, 0, 0), ×2, 12 cm⁻¹, 2.3 km/s, 460 ps, 4.3%; branch 1 at q = (0, 1/11, 0), ×2, 11 cm⁻¹, 2.3 km/s, 460 ps, 4.0%; branch 1 at q = (1/15, 0, 1/3), ×4, 16 cm⁻¹, 2.2 km/s, 260 ps, 3.7%; branch 1 at q = (0, 0, 1/3), ×2, 12 cm⁻¹, 2.3 km/s, 390 ps, 3.7%; branch 2 at q = (0, 1/11, 0), ×2, 11 cm⁻¹, 2.3 km/s, 420 ps, 3.7%; branch 1 at q = (1/15, 2/11, 1/3), ×8, 28 cm⁻¹, 2.1 km/s, 95 ps, 2.0%. The modes nearest Γ also stand for the longer waves that the mesh misses, so their shares, and those of the lowest frequencies, depend on the mesh. The four-phonon rates are sampled at random, so the lifetime and share of a mode that is scattered mostly that way can be far off.", "It would be 35% higher without four-phonon scattering, 2% higher with one isotope of each element, and the same by relaxation times, which treat every collision as resisting the flow. The rise without four-phonon scattering is more than those collisions' share suggests, partly since it rests on modes with little other scattering, which are sampled coarsely. Tunnelling between modes gives 7% of it, or 0.21 W/(m K), which is left out of the shares of the heat above. Our own correction for the longest sound waves, which phono3py's mesh samples poorly, gives 14% of the conductivity. In grains of 100 nm, whose walls scatter every phonon, it is 1.79 W/(m K), or 57% as much. That includes 0.21 W/(m K) of tunnelling, which was calculated again with the walls' scattering added to the modes' widths. Of the heat in those grains, tunnelling aside, half is carried below 65 cm⁻¹ and nine tenths below 143, and the lowest three branches carry 49%. With tunnelling, the conductivity within such a grain is 1.86 W/(m K) along a, 2.27 along b and 1.25 along c. Tunnelling isn't calculated again for the mean values without four-phonon scattering and with one isotope of each element, but is held at 0.21 W/(m K).", "By the fitted force constants, the lowest optical mode at Γ is 56 cm⁻¹, moving the atoms mostly along b, with 88% of its kinetic energy on Ca (85% on Ca1); and the lowest mode of the waves that double the cell, at the zone-boundary point q = (0, 0, 1), is 32 cm⁻¹, moving the atoms mostly along b, with 78% of its kinetic energy on Te (57% on Te2 and 20% on Te1) and 22% on Ca (18% on Ca2). Under 40 cm⁻¹ the fit can be off by tens of cm⁻¹, and can hide a weak instability. A mode can be low because its atoms are heavy, so these shares needn't show which atom is held most loosely.", "At 300 K its phonons are strongly damped. Heat then also shifts their frequencies, which is left out, and can change the value by a third or more.", "A separate calculation of its harmonic spectrum, by frozen waves, found no imaginary mode at its own wavevectors."]}, "run_times": {"this_property": ["Drawing of randomly displaced supercells: 1 s on 4 vCPUs (AMD EPYC).", "r²SCAN+rVV10 single point, 132 runs: from 7 s (30 atoms, 12 k-points) to 23 s (50 atoms, 6 k-points) on 16 vCPUs, summing to 33 min.", "r²SCAN DFPT permittivity and Born charges with their ground state (10 atoms, 64 k-points, further k-points of its own for the field's response): 39 s on 16 vCPUs (AMD EPYC).", "phono3py and FourPhonon, phonon Boltzmann transport with three-phonon scattering and randomly sampled four-phonon processes, after a fit of force constants to given forces (10 atoms, 990 three-phonon q-points): 4.1 min on 16 vCPUs (AMD EPYC).", "Together these used 10 vCPU-hours."]}}